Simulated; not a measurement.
{"material": "amorphous Hf₇₉Zr₁₁Lu₁₀ oxide", "nominal_atomic_percent": {"Hf": 26.78, "Lu": 3.39, "O": 66.1, "Zr": 3.73}, "how_its_cells_were_made": "The learned potential PET-MAD-S 1.6 cooled 6 melts of about 100 atoms (starting temperature 4200 to 4500 K) at 98 to 290 K/ps, with its pressure corrected to DFT's, to 45% of their starting temperature, and then to 300 K in a few ps. VASP, in r²SCAN+rVV10 without spin, then relaxed each glass's atoms and volume at 0 K. Springs kept the hot anions from pairing. So fast a quench leaves more disorder than a real glass has, and the composition may really crystallise or unmix.", "cells": 5, "density": {"method": "The volume that VASP's r²SCAN+rVV10 gave after the learned potential's quench.", "known_error": "It was 4% from the measured density (root mean square) in 45 oxide glasses and dense films.", "g_per_cm3": 9.05}, "thermal_conductivity": {"method": "Calculated by the harmonic theory of Allen and Feldman, in r²SCAN+rVV10 without spin, by our plane-wave PAW DFT code. That relaxed each cell's atoms again at its volume, to 0.003 eV/Å, and found its force constants by perturbation theory, at 500 eV and Γ. They were interpolated to 4×4×4 wavevectors, with the long-ranged forces of the Born charges. A mode's diffusivity sums its couplings to the others by the heat flux, and we gave that sum's delta function a Gaussian's standard deviation of 1.1 meV, which is four spacings of the lower half of the modes. The modes have Bose–Einstein statistics, and the structure is frozen at every temperature. Anharmonicity, the long free paths of sound waves, any electrons' heat and a film's interfaces are left out.", "known_error": "It usually reads low, and it failed its check on films. For about 55 bulk oxide glasses at room temperature, it gave a median 0.8 of the measured value, and 0.65 to 1.1 for eight in ten. About a quarter of those were measured as diffusivities, which we multiplied by our own heat capacities. For 19 oxide and nitride films the median was 0.8 too, but that range was 0.5 to 1.6, and it predicted the changes between one laboratory's films no better than assuming none. In–Zn and In–Ga–Zn oxides read 0.45 to 0.75, and no oxide of Hf or Zr could be checked. Other temperatures are nearly unchecked, and the cold values can be much lower still, as Si₃N₄'s was at 100 K.", "numerical_tests": "In tests on three to fourteen oxide cells each, other k-points, a higher cutoff or HSE06 moved the value at 300 K by under 2%. Twice the atoms moved Al₂O₃'s by 2%, and SiO₂'s by −1 ± 8%. VASP's force constants, with our own sum, agreed within 3% in two cells.", "at_300_k_w_per_m_k": 0.851, "its_standard_error_over_the_cells": 0.02, "by_cell_at_300_k_w_per_m_k": {"1": 0.888, "2": 0.811, "3": 0.904, "4": 0.777, "5": 0.875}, "thermal_diffusivity_at_300_k_mm2_per_s": 0.334, "by_temperature_w_per_m_k": {"100 K": 0.42, "150 K": 0.579, "200 K": 0.701, "250 K": 0.788, "300 K": 0.851, "400 K": 0.929, "500 K": 0.972, "600 K": 0.998}}, "minimum_thermal_conductivity": {"method": "Cahill and Pohl's formula, for comparison, with the speeds of sound from Voigt's averages of VASP's r²SCAN+rVV10 elastic constants. For those a learned potential proposed how the ions follow a strain.", "known_error": "For about 75 oxides and nitrides, the value at 300 K was a median 1.0 times the measured one, and 0.7 to 1.6 for eight in ten. Such cells' Young's moduli average about a fifth under the measured ones, so the speeds are probably a tenth low.", "longitudinal_and_transverse_speeds_km_per_s": [4.85, 2.49], "at_300_k_w_per_m_k": 0.92, "at_high_temperature_w_per_m_k": 1.0}, "thermodynamics": {"method": "Our harmonic sums over the same r²SCAN+rVV10 modes of our DFT code, at constant volume.", "known_error": "They weren't checked against measurements. They leave out anharmonicity, expansion, the glass transition and the configurational entropy.", "heat_capacity_j_per_g_k": {"100 K": 0.12, "150 K": 0.177, "200 K": 0.223, "250 K": 0.256, "300 K": 0.281, "400 K": 0.312, "500 K": 0.33, "600 K": 0.34}, "vibrational_entropy_at_300_k_j_per_k_and_mole_of_atoms": 20.5, "zero_point_energy_mev_per_atom": 66.5}, "vibrations": {"method": "Our sums over the same harmonic r²SCAN+rVV10 modes and Allen–Feldman diffusivities of our DFT code, with the cells pooled. A participation ratio is 1 where all atoms share a mode's energy equally.", "known_error": "They weren't checked against measurements. In four cells of various glasses, VASP's wavenumbers agreed within about 5 cm⁻¹ (root mean square). So small a cell describes the lowest band poorly, and overstates a localised mode's participation ratio.", "columns": ["per cent of the modes", "their mean diffusivity in mm²/s", "per cent of the conductivity at 300 K", "their mean participation ratio at Γ", "per cent of the infrared intensity at Γ, by the Born charges of every cell"], "by_wavenumber_per_cm": {"0 to 50": [1.7, 0.807, 5.5, 0.2, 0.1], "50 to 100": [8.5, 0.453, 14.9, 0.24, 0.7], "100 to 150": [10.6, 0.396, 16.0, 0.26, 1.4], "150 to 200": [9.1, 0.344, 11.5, 0.32, 2.8], "200 to 250": [8.0, 0.251, 7.2, 0.35, 6.4], "250 to 300": [7.1, 0.265, 6.4, 0.34, 13.1], "300 to 350": [6.6, 0.293, 6.2, 0.35, 16.3], "350 to 400": [6.8, 0.321, 6.6, 0.34, 15.5], "400 to 450": [7.1, 0.313, 6.2, 0.33, 13.3], "450 to 500": [7.2, 0.301, 5.6, 0.33, 8.9], "500 to 550": [6.6, 0.29, 4.5, 0.3, 7.6], "550 to 600": [5.9, 0.281, 3.6, 0.3, 5.1], "600 to 650": [4.1, 0.278, 2.2, 0.28, 2.8], "650 to 700": [3.2, 0.292, 1.6, 0.27, 1.7], "700 to 750": [3.6, 0.239, 1.3, 0.23, 1.6], "750 to 800": [2.4, 0.144, 0.5, 0.14, 1.0], "800 to 850": [1.2, 0.081, 0.1, 0.06, 1.0], "850 to 900": [0.4, 0.061, 0.0, 0.02, 0.6]}}, "dielectric_response": {"method": "Perturbation theory in r²SCAN+rVV10 by our DFT code, on a shifted 2×2×2 mesh, with the ions' part from the harmonic modes at Γ. One soft mode can dominate that part in a cell, so these are medians over every cell.", "known_error": "These weren't themselves checked against measurements. In 356 oxide cells both constants were a median 2% above those of a method in VASP, whose static constant erred by about 25% against measured oxides. That one was 1.6 to 1.8 times too high for five of nine films with much La or Zr, and only 0.4 to 0.6 of the four highest measured constants, those of Nb₂O₅, SrTa₂O₆, LaLuO₃ and a bismuth borate.", "electronic_dielectric_constant": 4.36, "static_dielectric_constant": 19.4, "mean_born_charges_e": {"Hf": 5.04, "Lu": 3.77, "O": -2.53, "Zr": 5.12}}, "notes_on_the_results": {"remarks": ["3 of the 6 melts showed Bragg peaks at first, and ended amorphous only when cooled again, faster.", "One melt gave no relaxation. The relaxation stalled."]}, "run_times": ["r²SCAN+rVV10 relaxation, perturbation theory with a field and Allen–Feldman sums in our DFT code, 5 runs (98 to 103 atoms): 744 to 960 s each on 16 vCPUs (AMD EPYC)."]}